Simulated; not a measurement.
{"formula": "Mg2TeSe", "space_group": "Cm", "property": "point defect", "of": {"defect": "Al on Mg's site", "site": ["Mg", "2a", 0.2345, 0, 0.7426]}, "method": {"name": "r²SCAN+rVV10 supercell at one k-point, searched from several starting structures in PBEsol, corrected for its size, and set against HSE06's band edges", "program": "VASP 6.6.1, with our DFT code for the band edges and the permittivity, and pydefect 0.10.1 for the correction"}, "notes": ["Charges from +1 to −1 were calculated, in a supercell of 48 atoms whose images lie 11.5 Å apart. There, at one mean-value k-point, away from Γ, VASP relaxed twelve defect structures with PBEsol, and then, with r²SCAN+rVV10, the best at each charge that the defect held. A relaxation stops, often at its first step in the second functional, once it is predicted to gain under 4 meV more in the first or 8 meV in the second, and that gain is counted. One that runs out of steps may have up to 50 meV left. The size correction (after Kumagai and Oba) uses a static permittivity of 7.0 to 7.1 by axis. Of three sites it is on the one that is lowest at a charge of +1, by 0.07 and 0.23 eV in PBEsol. Its other charges were started only there, and on another site its levels may differ. Of the four sites that Mg has, only three were calculated.", "The remaining notes are on the crystal's structure and ground state.", "The gap in r²SCAN+rVV10 is typically 20 to 30% too narrow, by our tests.", "With spin–orbit coupling a gap in r²SCAN+rVV10 is usually too narrow, so it needn't be nearer the real one than the gap without."], "caution": "Some of these results are doubtful; see the notes after them.", "values": {"host_band_gap_eV": 3.01, "stable_charges": null, "transition_levels": [{"charges": "+1/0", "above_valence_band_eV": null, "below_conduction_band_eV": null}, {"charges": "0/-1", "above_valence_band_eV": null, "below_conduction_band_eV": null}], "formation_energy_with_fermi_level_at_valence_band_top_eV": {"+1": -1.55, "0": null, "-1": 4.0}, "formation_energy_with_fermi_level_in_mid_gap_eV": -0.04, "growth_for_these_energies": {"favours_the_defect": "most", "chemical_potentials_from_elements_at_0_K_eV": {"Al": 0.0, "Mg": -1.14}, "in_equilibrium_with": ["the phases into which the crystal would decompose, in its place", "elemental Al", "solid MgTe from the Materials Project", "solid MgAl₂Te₄ (structure by analogy)"]}, "unpaired_electrons": {"+1": 0, "0": 1, "-1": 0}}, "structure": {"cell": {"a": 14.476, "b": 4.377, "c": 7.567, "beta": 100.3}, "sites": [["Mg", "2a", 0, 0, 0], ["Mg", "2a", 0.2345, 0, 0.7426], ["Mg", "2a", 0.4795, 0, 0.4596], ["Mg", "2a", 0.7451, 0, 0.2121], ["Te", "2a", 0.4294, 0, 0.7971], ["Te", "2a", 0.6741, 0, 0.5307], ["Se", "2a", 0.1814, 0, 0.0488], ["Se", "2a", 0.9257, 0, 0.2862]], "relaxed_in": "r²SCAN+rVV10", "starting_structure": "a calculated one from the Alexandria database"}, "ground_state": {"method": "r²SCAN+rVV10", "program": "our DFT code", "energy_above_hull_meV_per_atom": 26, "magnetic_order": "none"}, "notes_on_the_results": {"notes": ["Aligned by the mean electrostatic potential, HSE06's valence-band top lies 0.29 eV below r²SCAN+rVV10's, and its conduction-band bottom level with r²SCAN+rVV10's, whose gap is 2.72 eV with the supercell's settings. These values leave out spin–orbit coupling, which narrows the ground state's gap by 0.10 eV. Unless it is said below, a deep level stays put while those edges move, so its depth changes by that edge's shift.", "The charges' crossing (+1/−1) lies 2.77 eV above the valence-band top.", "At a charge of +1, it has 1 Se at 2.43 Å and 3 Te at 2.64 Å, where Mg had 1 Se at 2.57 Å and 3 Te at 2.77 Å. At a charge of −1, it has 1 Se at 2.55 Å, 2 Te at 2.74 Å and 2 Mg at 2.83 to 2.93 Å, where Mg had 1 Se at 2.57 Å and 3 Te at 2.77 Å (of which 1 Te is now 4.03 Å away), and lies 1.5 Å off the site. At a charge of 0 the defect has the localised electron. 32% of its orbital is on one Al, with 16% on one Se and 34% in all on three Te nearby. The Al's bond to Se, of 2.43 Å, lengthens by 0.14 Å, and its 3 bonds to Te, of 2.64 Å, lengthen by between 0.10 and 0.15 Å.", "These energies put the crystal 26 meV per atom above its competing phases of other formulas, which is within the functional's error, so it is taken as level with them, which narrows the chemical potentials' range or fixes them.", "The following capture's numbers are only for information, and aren't settled, since the energy of one of its two charges isn't. At a charge of 0 the defect can capture a hole from the valence-band top, which frees 2.61 eV. The atoms then move, by 4.5 amu^½ Å in mass-weighted distance, and give 0.53 eV to phonons, so the emission peaks at 2.08 eV. Of that relaxation, 0.12 eV is the correction for the cell's size, mostly for the ions' polarisation beyond it. The motion and its forces are only those within the cell. By the forces that set off that motion, the phonons' mean energy is 21 meV, and so the Huang–Rhys factor is 26. That makes the band 0.25 eV wide at half its height in the cold, and 0.40 eV at 300 K. The two states' parabolas cross 2.1 eV up, which is the classical barrier to capture without light. Any error in HSE06's gap passes into these energies.", "At a charge of 0 the electron is loosely trapped. In our tests such ones came out up to 1.1 eV deeper than in HSE06, so that charge's energy and levels aren't settled.", "These numbers aren't settled, and are only for information. The charges that came out stable are +1, 0 and −1. With the Fermi level at the valence-band top, the formation energy came out at 1.06 eV at a charge of 0. A localised carrier's energy is from an orbital of the distorted cell without it, and moves with its band edge from r²SCAN to HSE06. Counted from the valence-band top, the runs put the level (+1/0) at 2.61 eV and the level (0/−1) at 2.93 eV.", "With the Fermi level less than 1.55 eV above the valence-band top its energy is below zero, so it would form until it had pushed the Fermi level back.", "Only the nearest neighbours are listed, so longer bonds may be left out. HSE06 often makes so wide a gap too narrow, by a few tenths of an eV or, in the widest, by over 2 eV, so levels may lie further from one edge or both than is given, and one just inside the true gap may be missed. The edges' error also passes into the formation energies of charged states, and of those with a shallow or localised carrier.", "Another form of this crystal is 3 meV per atom lower, so this one may be unstable to a distortion that this supercell can't hold."], "on_the_method": {"known_error": "Twenty donors' levels were 0.15 eV from measured ones on average, but the seven deeper than 0.1 eV were 0.4 off and the worst 1.4; formation energies were 0.5 eV off for Schottky and Frenkel pairs, nearly all in halides, and a like calculation of neutral oxygen vacancies was 0.8 eV off."}}, "run_times": {"this_property": ["Our DFT code, r²SCAN single point, 2 runs (8 atoms): 9 s (48 k-points) and 21 s (160 k-points) on 4 vCPUs (AMD EPYC).", "Our DFT code, r²SCAN single point with band energies, 3 runs (8 atoms, 48 k-points): from 12 s (bands at 16 k-points) to 26 s (bands at 97 k-points) on 4 vCPUs (AMD EPYC), summing to 50 s.", "Our DFT code, HSE06 single point with band energies (8 atoms, 48 k-points, bands at 1 k-point): 46 s on 16 vCPUs (AMD EPYC).", "Our DFT code, r²SCAN single point with band energies (8 atoms, 80 k-points, bands at 4 k-points): 24 s on 4 vCPUs (Intel Xeon).", "Our DFT code, r²SCAN DFPT Γ-point phonons, permittivity and Born charges with their ground state (8 atoms, 72 k-points, further k-points of its own for the field's response): 55 s on 16 vCPUs (Intel Xeon).", "pydefect, finite-size charge corrections, 17 runs: 1 to 3 s each on 4 vCPUs, summing to 39 s.", "Its runs, timed or not, include those on the perfect crystal, and any on an element, but not those behind its hull of competing phases."]}}